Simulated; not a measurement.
{"fragment": "Ru(PhEt)", "formula": "RuC8H10", "abbreviations": {"PhEt": "ethylbenzene, C8H10"}, "face": "Ru(10-11)", "about": "Part of a network of reactions for the thermal atomic layer deposition of Ru on itself. The slab was cut from the crystal at rev-vdW-DF2's lattice (a = 2.711, c = 4.276 Å), and is 6.5 Å thick, with its lowest 50% of atoms held. In rev-vdW-DF2 its surface energy is 10% above that of the lowest face that was tried, (0001). In rev-vdW-DF2's tests of this slab with Cl, CO and an adatom, a finer k-mesh than the energies' moved an energy of adsorption by up to 0.02 eV (1.0%), a wider cell (where the site was the same) by 0.008 eV (0.4%), and more held layers by 0.09 eV (4.8%), where the percentages are of those energies' mean size.", "method": "Plane-wave PAW DFT. rev-vdW-DF2 made the structures and vibrations, from starts that learned potentials proposed, and r²SCAN+rVV10, optB88-vdW and RPBE are single points on those structures. optB88-vdW is close kin to rev-vdW-DF2, so their agreement shows little, and RPBE has no dispersion, so it binds large fragments too weakly. A star marks what is adsorbed. Each fragment is alone in its cell on a clean face, where a film that grows is crowded and rough. Energies are electronic, with no zero-point energy unless they say so. The slab is Ru56, with its lowest 28 atoms held, in a cell of 0.93 nm² by 25 Å, with a dipole correction. Its k-mesh is 2×2 shifted for structures and 3×3 for energies, which are extrapolated from a Gaussian smearing of 0.2 eV. Each energy had a search for lower electronic states. rev-vdW-DF2's also tested for a magnet, and the other methods have spin only where it found one. Free molecules and solids were relaxed in rev-vdW-DF2 too, in cells and meshes of their own, and each method has one cutoff for them and the slab. Atoms count as bonded within 1.22 times the sum of their covalent radii plus 0.1 Å, and hollows of different stacking aren't told apart. Wavenumbers are with the slab held still, so by the reduced mass the stretch of a bond to one of its atoms is too low, by up to about half where that atom is much the lighter.", "search": "The learned potential PET-MAD relaxed 112 starts, which were made by docking it at random sites. It then tried 96 changes to the lowest. Another learned potential relaxed 144 more starts. DFT relaxed 5 of the proposed structures.", "known_errors": ["Against 9 binding energies of H, O and small molecules on Ru, Rh and Ir, derived from measurements, the mean absolute error was 0.33 eV (29% of the mean size) in rev-vdW-DF2, 0.49 (43%) in r²SCAN+rVV10, 0.33 (29%) in optB88-vdW and 0.29 (25%) in RPBE. In rev-vdW-DF2, all of them were too strong. RPBE's error is mostly that of NH₃ and two alkanes, which it binds too weakly or not at all. In rev-vdW-DF2, 7 differences between them of over 0.2 eV (0.61 on average) were 25% off, and 100% had the right sign. So rev-vdW-DF2 missed our pass mark (0.2 eV and 25%, with differences under 50% off and 85% right in sign). Trends between faces are barely tested. No measured case had a halogen, a precursor or a large ligand, or was on Mo or a compound.", "In all 26 whole reactions that were checked against tabulated enthalpies (of metal halides, carbonyls and RuO₄), all four methods put the way from the gaseous precursor to the film too far uphill, by a mean 1.6 to 1.9 eV a molecule (47% to 57% of the mean size). Their spread doesn't show this error, and how it's shared among the steps is unknown.", "A random 75 early fragments were searched again, about three times as hard and from another seed. In rev-vdW-DF2 that found a state over 0.1 eV lower (3% of a mean formation energy) in 6 of them, by at most 0.8 eV. The larger ones among them had had about 50 to 65 starts on PET-MAD, where later ones have 112."], "first_starts_that_became_something_else_on_PET-MAD": {"Ru(cyclo[C(CH2CH3)CHCCHCHCH])* + H*": 2}, "formation_energy_eV": {"reaction": "Ru(solid) + 8 CH4(g) → Ru(PhEt)* + 11 H2(g)", "rev-vdW-DF2": 5.93, "r²SCAN+rVV10": 6.65, "optB88-vdW": 5.83, "RPBE": 8.25, "range": "2.42 eV, 36% of their mean size (0.82 eV without RPBE)", "signs": "agree"}, "in_rev-vdW-DF2": {"bonded": "Ru to 4 Ru", "bonds_to_the_slab_Å": {"Ru1–Ru(s)": [2.56, 2.56, 2.62, 2.63]}, "own_bonds_Å": {"C2–C6": 1.52, "Ru1–C9": 2.32, "C6–C9": 1.51, "Ru1–C10": 2.25, "C9–C10": 1.43, "Ru1–C12": 2.27, "C10–C12": 1.43, "Ru1–C14": 2.29, "C12–C14": 1.42, "Ru1–C16": 2.26, "C14–C16": 1.42, "Ru1–C18": 2.28, "C9–C18": 1.42, "C16–C18": 1.43}, "bader_charge_e": 0.18, "bader_charges_e": {"Ru1": 0.24, "C2": 0.02, "C6": 0.05, "C9": -0.05, "C10": -0.09, "C12": -0.07, "C14": -0.07, "C16": -0.08, "C18": -0.08}, "work_function_eV": {"clean": 5.2, "with_it": 3.86}, "d_band_centre_of_the_bonded_atoms_when_clean_eV": -1.38, "largest_move_of_a_slab_atom_Å": 0.08, "wavenumbers_cm-1": "42 55 58 83 107 114 139 172 223 264 282 286 318 387 400 448 525 592 607 740 743 784 841 870 897 926 962 976 998 1012 1050 1068 1130 1135 1167 1245 1270 1321 1345 1363 1391 1408 1423 1438 1442 1477 1495 2829 2906 2934 2970 3014 3085 3088 3097 3105 3107", "poses_and_their_eV_above_it_on_the_structures_mesh": [["Ru to 4 Ru", 0.0], ["Ru to 4 Ru", 0.02], ["Ru to 4 Ru; C to 1 Ru (×2); C to 2 Ru", 0.53]], "structure_Å": "Ru1 0.00 0.00 1.64; C2 -1.21 3.64 3.41; H3 -2.01 4.38 3.45; H4 -0.43 3.93 4.13; H5 -0.75 3.70 2.39; C6 -1.75 2.24 3.67; H7 -2.60 2.04 3.00; H8 -2.16 2.19 4.70; C9 -0.77 1.10 3.52; C10 -1.25 -0.24 3.49; H11 -2.33 -0.41 3.51; C12 -0.36 -1.35 3.42; H13 -0.76 -2.36 3.38; C14 1.03 -1.13 3.35; H15 1.72 -1.97 3.24; C16 1.53 0.20 3.29; H17 2.59 0.38 3.15; C18 0.63 1.31 3.40; H19 1.04 2.32 3.32; Ru(s) 1.26 1.34 -0.23; Ru(s) 1.26 -1.34 -0.24; Ru(s) -1.41 1.41 0.04; Ru(s) -1.40 -1.43 0.04"}, "run_times": ["a search for a fragment's poses with the learned potential PET-MAD (75 atoms): 941 s on 16 vCPUs (Intel Xeon).", "relaxations with a learned potential, and not DFT (75 atoms): 25 s on one shared H100.", "rev-vdW-DF2 relaxation of a slab, 6 runs (56 to 75 atoms): 27 to 1,064 s each on 16 vCPUs (AMD EPYC, Intel Xeon).", "rev-vdW-DF2 single point on a slab, with a search for lower electronic states, 3 runs (56 to 75 atoms): 19 to 386 s each on 16 vCPUs (AMD EPYC, Intel Xeon).", "r²SCAN+rVV10 single point on a slab, with a search for lower electronic states, 2 runs (56 to 75 atoms): 107 to 154 s each on 16 vCPUs (AMD EPYC).", "optB88-vdW single point on a slab, with a search for lower electronic states, 2 runs (56 to 75 atoms): 68 to 86 s each on 16 vCPUs (Intel Xeon).", "RPBE single point on a slab, with a search for lower electronic states, 2 runs (56 to 75 atoms): 29 to 35 s each on 16 vCPUs (AMD EPYC).", "rev-vdW-DF2 force constants of an adsorbate by finite differences in the DFT code, 4 runs (75 atoms): 257 to 500 s each on 16 vCPUs (AMD EPYC, Intel Xeon)."]}